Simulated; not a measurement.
{"formula": "BiS2", "space_group": "C2/m", "property": "point defect", "of": {"defect": "F on S's site", "site": ["S", "4i", 0.1565, 0, 0.8409]}, "method": {"name": "HSE06 supercell at one k-point, with the atoms held where r²SCAN+rVV10 left them after a search in PBEsol, and corrected for its size", "program": "VASP 6.6.1, with our DFT code for the band gap and the permittivities, and pydefect 0.10.1 for the correction", "known_error": "Twenty donors' levels were 0.13 eV from measured ones on average, but the eight deeper than 0.1 eV were 0.3 off and the worst 1.2."}, "notes": ["Charges from +1 to −1 were calculated, in a supercell of 48 atoms whose images lie 10.0 Å apart. There, at one mean-value k-point, away from Γ, VASP relaxed 14 defect structures with PBEsol, and then, with r²SCAN+rVV10, the best at each charge that the defect held. A relaxation stops, often at its first step in the second functional, once it is predicted to gain under 4 meV more in the first or 8 meV in the second, and that gain is counted. One that runs out of steps may have up to 50 meV left. The size correction (after Kumagai and Oba) uses a static permittivity of 18 to 112 by axis. Of three sites it is on the one that is lowest at a charge of +1, by 0.44 and 0.52 eV in PBEsol. Its other charges were started only there, and on another site its levels may differ. Of the four sites that S has, only three were calculated.", "Only the nearest neighbours are listed, so longer bonds may be left out.", "The remaining notes are on the crystal's structure and ground state.", "Without spin–orbit coupling, the gap in r²SCAN+rVV10 of a compound of Pb, Bi or Po can be far wider than the real one, as it is in PbTe and Bi₂Te₃.", "With spin–orbit coupling a gap in r²SCAN+rVV10 is usually too narrow, so it needn't be nearer the real one than the gap without."], "values": {"host_band_gap_eV": 1.69, "stable_charges": [1, -1], "transition_levels": [{"charges": "+1/-1", "above_valence_band_eV": 1.52, "below_conduction_band_eV": 0.17}]}, "structure": {"cell": {"a": 15.835, "b": 4.021, "c": 11.403, "beta": 127.46}, "sites": [["Bi", "4i", 0.1053, 0, 0.3844], ["Bi", "4i", 0.203, 0, 0.1047], ["S", "4i", 0.1565, 0, 0.8409], ["S", "4i", 0.2866, 0, 0.6509], ["S", "4i", 0.4229, 0, 0.4653], ["S", "4i", 0.4642, 0, 0.052]], "relaxed_in": "r²SCAN+rVV10", "starting_structure": "a calculated one from the Materials Project"}, "ground_state": {"method": "r²SCAN+rVV10", "program": "our DFT code", "energy_above_hull_meV_per_atom": 11, "magnetic_order": "none"}, "notes_on_the_results": {"notes": ["VASP then ran HSE06 on three of the defect's structures and on the perfect cell, with the atoms held. Those are the states that were stable in r²SCAN or might become so, and the hybrid hasn't tested any other charge. The valence-band top is the perfect cell's highest level, moved by r²SCAN's step from its k-point to the true top, and the gap of 1.7 eV is HSE06's by our DFT code. These values leave out spin–orbit coupling, which narrows the ground state's gap by 0.40 eV.", "As the Fermi level rises through the gap, the defect's charge goes from +1 to −1. (+1/−1) lies 1.52 eV above the valence-band top and 0.17 eV below the conduction-band bottom. It takes more than one electron at once (negative U), and there the charge 0 lies 0.17 eV higher by a hydrogen-like estimate.", "Counting from the valence-band top, the study from r²SCAN+rVV10's energies, in the same gap, has (+1/−1) at 1.46 eV.", "At a charge of +1, it has 3 Bi at 2.30 to 2.66 Å, where S had 3 Bi at 2.63 to 2.78 Å, and lies 0.6 Å off the site. At a charge of −1, it has 2 Bi at 2.36 to 2.44 Å and 1 S at 2.81 Å, where S had 3 Bi at 2.63 to 2.78 Å (of which 1 Bi is now 3.50 Å away), and lies 1.1 Å off the site."]}, "run_times": {"this_property": ["Our DFT code, r²SCAN single point, 2 runs (12 atoms): 6 s (40 k-points) and 11 s (135 k-points) on 4 vCPUs.", "Our DFT code, r²SCAN single point with band energies, 3 runs (12 atoms, 40 k-points): from 6 s (bands at 63 k-points) to 8 s (bands at 87 k-points) on 16 vCPUs (AMD EPYC), summing to 21 s.", "Our DFT code, r²SCAN single point with band energies, 2 runs (12 atoms): 9 s (81 k-points, bands at 4 k-points) and 11 s (40 k-points, bands at 26 k-points) on 4 vCPUs (AMD EPYC).", "Our DFT code, HSE06 single point with band energies (12 atoms, 81 k-points, bands at 8 k-points): 4.2 min on 16 vCPUs (AMD EPYC).", "Our DFT code, r²SCAN DFPT Γ-point phonons, permittivity and Born charges with their ground state (12 atoms, 60 k-points, further k-points of its own for the field's response): 75 s on 16 vCPUs (AMD EPYC).", "Our DFT code, r²SCAN DFPT Γ-point phonons with their ground state (12 atoms, 240 k-points): 70 s on 16 vCPUs (AMD EPYC).", "pydefect, finite-size charge corrections, 18 runs: 2 to 3 s each on 4 vCPUs, summing to 40 s.", "Its runs, timed or not, include those on the perfect crystal, and the semilocal search for the defect's structures."]}}